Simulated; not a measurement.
{"formula": "Rb2Cr2UTe6", "space_group": "C2/m", "property": "effective masses", "method": {"name": "r²SCAN+rVV10 without spin–orbit coupling or phonons, as the bare bands' conductivity masses, averaged over each edge's carriers at 300 K", "program": "The DFT code and BoltzTraP2 26.3.1", "known_error": "We have no test on magnets or on f bands, whose masses depend strongly on the functional."}, "notes": ["A carrier's mass is the harmonic mean over directions.", "The distance to the next band is the least at one k-point, among the states within 0.1 eV of the edge.", "A density-of-states mass is that of one band with both spins which would hold as many carriers.", "The moments are held in their order, which a real crystal may have lost at 300 K. Another order, even of nearly the same energy, can halve or double a heavy mass.", "Values are capped at 50 mₑ. A heavier mass is only rough, and the interpolation's noise can make it far too light.", "In reality an actinide's 5f bands are much changed by spin–orbit coupling and by correlation, which are left out, so the figures for any edge that is made of them are only a rough guide.", "Coordinates of k are in the reciprocal axes of the conventional cell.", "The remaining notes are on the crystal's structure and ground state.", "A partly filled 5f shell has several states in r²SCAN, and a calculation can end in one that is up to 0.1 eV per atom above the lowest, with another gap and another ranking of the magnetic orders.", "The ground state's moments on uranium are the spins alone, without the orbital moments that spin–orbit coupling brings. The real moments on uranium, and their order, may be quite different, or they may vanish.", "The ground state's two gaps alone don't show whether spin–orbit coupling has inverted the bands.", "r²SCAN+rVV10 can choose the wrong magnetic order, or give one to a crystal that really has none."], "caution": "Some of these results are doubtful; see the notes after them.", "structure": {"cell": {"a": 7.051, "b": 12.534, "c": 8.924, "beta": 104.19}, "sites": [["Rb", "4g", 0, 0.1568, 0], ["Cr", "4h", 0, 0.3338, 0.5], ["U", "2c", 0, 0, 0.5], ["Te", "4i", 0.3075, 0, 0.3128], ["Te", "8j", 0.2363, 0.1808, 0.6853]], "relaxed_in": "r²SCAN+rVV10", "starting_structure": "a calculated one from the Alexandria database"}, "values": {"electron_mass_mₑ": 1.2, "electron_masses_by_direction_mₑ": {"along a": 0.7, "along b": 0.95, "normal to the ab plane": 14}, "electron_density_of_states_mass_mₑ": 1.6, "effective_density_of_conduction_states_at_300_K_per_cm3": 5e+19, "conduction_bottom_at": "near k = (0.62, 0, −0.19)", "distance_to_the_next_conduction_band_of_its_spin_eV": 0.46, "distance_to_the_conduction_bottom_of_the_other_spin_eV": 1.2, "hole_mass_mₑ": 1.3, "hole_masses_by_direction_mₑ": {"along b": 0.5, "along a": 4.0, "normal to the ab plane": "over 50"}, "hole_density_of_states_mass_mₑ": 2.0, "effective_density_of_valence_states_at_300_K_per_cm3": 7e+19, "valence_top_at": "zone-boundary point k = (0, 0, 0.5)", "distance_to_the_next_valence_band_of_its_spin_eV": 0.13, "distance_to_the_valence_top_of_the_other_spin_eV": 0.1}, "ground_state": {"method": "r²SCAN+rVV10", "program": "dft", "energy_above_hull_meV_per_atom": 31, "magnetic_order": "ferromagnetic", "kind_of_order_is_decided_in_this_method": false}, "notes_on_the_results": {"notes": ["Spin–orbit coupling, which is left out, takes much of r²SCAN+rVV10's gap, so the real masses may be far from these, and even several times lighter.", "Holes, whose edge lies at the zone-boundary point k = (0, 0, 0.5): 0.50 mₑ along b, 4.00 along a and 110 normal to the ab plane, with a harmonic mean of 1.32. Their density-of-states mass, that of one band with both spins which would hold as many carriers as all their valleys do, is 1.98 mₑ. At the edge's own wavevector, the next band of its spin lies 0.27 eV lower. Among the states within 0.1 eV of the edge, that vertical distance falls to about 0.13 eV. The other spin's edge lies about 0.10 eV lower.", "HSE06 puts the conduction bottom near k = (0.67, 0, −0.33), so the electrons' masses may differ from these.", "HSE06 puts the valence top at Γ, so the holes' masses may differ from these.", "The gap of these bands, 0.29 eV, is well under HSE06's, 0.80, so their edges may be other states than the real ones, or have other shapes.", "The real crystal may be a metal, without these band edges.", "The remaining notes are on the crystal's structure and ground state.", "The magnetic order is undecided, since the lowest states are too close to rank with confidence.", "Calculated moments can open a gap as narrow as this crystal's in one that is really a metal, as r²SCAN's do in TaSe₂, though a real gap may also be wider."]}, "run_times": {"this_property": ["r²SCAN+rVV10 single point with band energies, 6 runs (11 atoms, 108 k-points, spin-polarised): from 27 s (bands at 1 k-point) to 86 s (bands at 320 k-points) on 16 vCPUs (Intel Xeon), summing to 5.7 min.", "BoltzTraP2, band interpolation and Boltzmann transport (11 atoms, 7 bands, 547 irreducible k-points): 5 s on 4 vCPUs (AMD EPYC).", "Together these used 91 vCPU-minutes."]}}